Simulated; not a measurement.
{"title": "Selective deposition: a molecule's loss from a full layer of benzotriazole on amorphous Al₂O₃ with 7.2 OH per nm², by heat", "notation": "A star marks what is bound to the surface. Where an atom or a bond is called the face's, it may be the layer's.", "scope": "Only a few sorts of loss were searched, and “the by-product” is whatever leaves the layer. The molecule's going back as it came isn't among them. A step that takes a proton of the face's was tried only for a molecule with one nearby. What leaves may be another tautomer than the inhibitor's.", "series": [{"series": "Selective deposition: a molecule's loss from a layer of benzotriazole on each surface, by heat", "what_changes": "the surface"}, {"series": "Selective deposition: a molecule's loss from a layer of each inhibitor on amorphous Al₂O₃ with 7.2 OH per nm², by heat", "what_changes": "the inhibitor"}], "method": {"slab": "The slab was cut from a glass that the learned potential PET-MAD-S 1.6 quenched from the melt, and that r²SCAN+rVV10 relaxed to zero stress. Its lower part is held, and carries three split water molecules. That potential placed the water, and annealed the slab, and r²SCAN+rVV10 then chose among several forms. It carries a layer of C₆H₄N₃ from benzotriazole, held by N–Al bonds, in place of some of the face's OH (benzotriazole + OH* → C₆H₄N₃* + H₂O), with 4 in the cell, or 3.6 per nm². Learned potentials proposed that packing, and it's full by our own criterion. For each sort of loss up to three molecules were tried, from the half that the potential finds better held (or the nearest pairs, for a disulfide), and the easiest is given. A weaker one may go sooner, and the last ones later. For this record DFT relaxed all but the 52 held atoms of the slab's 155 (Al₃₆C₂₄H₂₆N₁₂O₅₇), in a periodic cell of 10.36 by 10.70 Å at 90° (1.11 nm²) that is 32.5 Å high.", "dft": "Plane-wave PAW DFT, with a cutoff of 540 eV (around which the plane waves fade out), the Γ point alone, Gaussian smearing of 0.01 eV and a dipole correction. Each gas is one molecule in a box, at the same cutoff. Structures were converged on r²SCAN+rVV10's own forces, to 0.03 eV/Å unless a doubt says otherwise, by our optimiser, in which a learned potential only chooses the next point. Each energy is then a single point with a search for lower electronic states, magnetic ones included. The values in HSE06-D3(BJ), optB88-vdW, rev-vdW-DF2 and ωB97M-V are such single points on r²SCAN+rVV10's structures, and not those methods' own minima or saddles.", "search_for_reactions": "The sorts of reaction were chosen by rule, from the molecule's groups and the face's sites. Each was searched with the potential PET-MAD (PET-MAD-S 1.6, learned from r²SCAN without spin), with D3(BJ) added, from many conformers at a few sites of each kind, by climbing from half-made bonds and by driving them. DFT followed the likeliest paths of the likeliest sorts, going by their tops and by how firmly their products are held. A product is its own path's, and a lower one may lie at another site. A saddle has a negative curvature in DFT, and was followed down on both sides. No barrier was searched for between the layer and a path's own start. A lower path, or another reaction altogether, may exist.", "warnings": "The optimiser's points go through the program's interface for dynamics, which can warn of a trajectory's energy whenever the search jumps to an unrelated structure. A real change of electronic state at a given structure shows against its single point, and is then listed as a doubt.", "states": "All of these are r²SCAN+rVV10's, unless a key names another method. An atom's number is its place in the cell, and a bonded neighbour is any atom within about 1.3 times the sum of the covalent radii, which at a saddle can be a mere contact. Energies count from the surface before the step, with any arriving gas far away. An imaginary wavenumber is from DFT's curvature along a direction that the optimiser's model gave, so its size is a lower limit. A slab's gap and edges are those of the whole thin slab at its k-points, surface states and underside included, so they aren't the material's own. Where a molecule has no bound empty level, its LUMO is a state of its box. The dipole is the whole cell's, and is positive where its positive end is on top. Lists of vibrations hold the other atoms still, and so can give a smaller imaginary one. Positions are those of the molecule and the atoms that hold it, with the vacuum along +z."}, "known_errors": ["This method's transition states missed our check against measurements: r²SCAN+rVV10 put 18 of 19, mostly of small molecules on silicon and metals, lower against the gas than experiments do, and was off by 0.38 eV on average (76% of their mean size, or 3.7 decades in a rate at 250 °C), and rev-vdW-DF2 by 0.30 eV (59%). A second check judged r²SCAN+rVV10's mean errors by pass marks that we fixed beforehand. Its measurements are mostly of small molecules, and its desorptions mostly of weakly bound ones, near 200 K. The 55 free-energy barriers to desorption from metals were 22% off, mostly too high, which passes, but is no better than guessing one value for all (rev-vdW-DF2 was 30% off, mostly too low, and misses). Without Au and Ag r²SCAN+rVV10's error is 32%, which would miss. The 31 on bare oxides and graphite were 18% off, which passes (rev-vdW-DF2 was 29% off, and misses). The 20 prefactors of desorption were 1.5 decades off, mostly too high, which only just passes, but is no better than guessing one value for all. The 16 free-energy barriers to a first reaction on metals were 26% off, mostly too low, which misses (rev-vdW-DF2 was 26% off, mostly too low, and misses). The 14 free-energy barriers to a layer's decomposition on metals were 51% off, mostly too high, which misses, and is no better than guessing one value for all (rev-vdW-DF2 was 50% off, and misses). The worst was four times too high, in a perfect layer that left its fragments no free site, and 3 more layers gave no value. The 10 chances that a precursor reacts at a collision were 4.2 decades off, too high in 8, which misses, and is no better than guessing one value for all (rev-vdW-DF2 was 4.0 decades off, too high in 8, and misses). About half of those references are our estimates from the dose that saturates a face, whereas the calculation is for its best site. The 12 chances that H₂ or CH₄ reacts at a collision with a metal were 1.6 decades off, too high in 12, which passes (rev-vdW-DF2 was 1.0 decades off, too high in 10, and passes). The 43 full layers' densities were 27% off, which misses. On metals the outcome was right for 42 of 43 molecules that react on heating, and 18 of 27 that leave whole, which misses. Another 5 of its slowest cases hadn't ended. No rate was checked for a precursor of Mo, Ru or Hf, on a native oxide, or for any precursor on a layer.", "Outside the rates, energies are electronic ones, extrapolated to no smearing, with no zero-point, thermal or entropy terms and no spin–orbit coupling. They hold for this slab and coverage, and the slab's size wasn't varied for this case.", "The layer is one small, perfect patch, and its neighbours' rearranging adds noise to every energy. A molecule beside a gap, a step or an earlier loss may go much sooner. One that has made further bonds to the face or to its neighbours, which this layer leaves out, may go much later.", "These are calculated steps on ideal slabs, and no forecast of whether or where a film grows, even where the methods agree. A rule that we built on such steps called 22 of 50 published cases of selective deposition rightly (44%), where always saying “no selectivity” gets 25.", "The Al₂O₃ slab isn't in its lowest form. The values here count from the slab as it was prepared, unless they say otherwise."], "doubts": ["This is one patch of 1.1 nm² of one glass, whose sites differ from each other and from other patches'.", "Some of these results are doubtful; see the notes after them."], "reactions": [{"sort": "leaving with a proton of the face's", "equation": "C₆H₄N₃* + H* → benzotriazole", "reacting_bonds": {"where_the_path's_search_began": "with the proton of an OH bonded to two Al, for the second molecule that was tried", "bonds_to_form": ["H103–N109"], "bonds_to_break": ["O85–H103"], "bonds_free_to_break_or_stay": ["N110–Al73"]}, "outcome": "One saddle was found on the path.", "doubts": ["Some of these results are doubtful; see the notes after them."], "values": [{"quantity": "energy of the highest saddle, from the surface before it", "eV": {"r²SCAN+rVV10": 0.04, "HSE06-D3(BJ)": 0.07, "optB88-vdW": 0.1, "rev-vdW-DF2": 0.05, "ωB97M-V": 0.16}, "agreement": "The slab's 5 methods with dispersion agree on the sign, and span 0.12 eV, about a value near zero."}, {"quantity": "largest rise to a saddle on the path itself", "definition": "The energy of the saddle less that of the path's start.", "eV": {"r²SCAN+rVV10": 0.11, "HSE06-D3(BJ)": 0.13, "optB88-vdW": 0.12, "rev-vdW-DF2": 0.1, "ωB97M-V": 0.21}, "agreement": "The slab's 5 methods with dispersion span 0.11 eV, or 100% of r²SCAN+rVV10's value."}, {"quantity": "reaction energy with all the products on the surface, from the surface before it", "eV": {"r²SCAN+rVV10": -0.21, "HSE06-D3(BJ)": -0.17, "optB88-vdW": -0.18, "rev-vdW-DF2": -0.19, "ωB97M-V": -0.21}, "agreement": "The slab's 5 methods with dispersion agree on the sign, and span 0.04 eV, or 19% of r²SCAN+rVV10's value."}, {"quantity": "reaction energy with the by-product in the gas, from the surface before it", "eV": {"r²SCAN+rVV10": 1.43, "HSE06-D3(BJ)": 1.5, "optB88-vdW": 1.57, "rev-vdW-DF2": 1.26, "ωB97M-V": 1.57}, "agreement": "The slab's 5 methods with dispersion agree on the sign, and span 0.31 eV, or 22% of r²SCAN+rVV10's value."}, {"quantity": "desorption energy of the by-product, which includes the surface's relaxation afterwards, with no barrier searched for", "eV": {"r²SCAN+rVV10": 1.63, "HSE06-D3(BJ)": 1.66, "optB88-vdW": 1.75, "rev-vdW-DF2": 1.45, "ωB97M-V": 1.78}, "agreement": "The slab's 5 methods with dispersion agree on the sign, and span 0.33 eV, or 20% of r²SCAN+rVV10's value."}], "states": [{"state": "the path's start", "is": "a minimum", "energy_eV": -0.07, "lengths_Å": {"H103–N109": 1.57, "O85–H103": 1.03, "N110–Al73": 2.0}, "bonded_neighbours_Å": {"Al73": "O82 1.85, O76 1.86, O57 1.89, O85 1.89, N110 2.00", "O85": "H103 1.03, Al83 1.83, Al73 1.89", "H103": "O85 1.03", "N109": "N108 1.30, N110 1.36", "N110": "N109 1.36, C111 1.36, Al73 2.00"}, "bader_charges_e": {"Al73": 2.59, "O85": -1.56, "H103": 0.63, "N109": -0.19, "N110": -0.97}, "gap_eV": {"r²SCAN+rVV10": 3.05, "HSE06-D3(BJ)": 3.82}, "dipole_e_Å": 0.09, "other_bonds_since_the_reactants": "O70–Al84 and H102–N148 formed, and O69–H102 parted"}, {"state": "the saddle", "is": "a saddle", "energy_eV": 0.04, "lengths_Å": {"H103–N109": 1.28, "O85–H103": 1.2, "N110–Al73": 2.02}, "angles_deg": {"O85–H103–N109": 145}, "imaginary_wavenumber_per_cm": 670, "bonded_neighbours_Å": {"Al73": "O85 1.85, O82 1.85, O76 1.88, O57 1.89, N110 2.02", "O85": "H103 1.20, Al83 1.78, Al73 1.85", "H103": "O85 1.20, N109 1.28", "N109": "H103 1.28, N108 1.29, N110 1.35", "N110": "N109 1.35, C111 1.36, Al73 2.02"}, "bader_charges_e": {"Al73": 2.59, "O85": -1.59, "H103": 0.6, "N109": -0.24, "N110": -0.94}, "gap_eV": {"r²SCAN+rVV10": 3.48, "HSE06-D3(BJ)": 4.25}, "dipole_e_Å": -0.01}, {"state": "the path's end", "is": "a minimum", "energy_eV": -0.21, "lengths_Å": {"H103–N109": 1.02, "O85–H103": 1.92, "N110–Al73": 2.11}, "bonded_neighbours_Å": {"Al73": "O85 1.77, O82 1.86, O57 1.88, O76 1.90, N110 2.11", "O85": "Al83 1.74, Al73 1.77", "H103": "N109 1.02", "N109": "H103 1.02, N108 1.30, N110 1.33", "N110": "N109 1.33, C111 1.36, Al73 2.11"}, "bader_charges_e": {"Al73": 2.59, "O85": -1.68, "H103": 0.53, "N109": -0.27, "N110": -0.84}, "gap_eV": {"r²SCAN+rVV10": 3.29, "HSE06-D3(BJ)": 4.04}, "dipole_e_Å": 0.28}, {"state": "the surface after the step", "is": "a minimum", "bonded_neighbours_Å": {"Al73": "O85 1.70, O57 1.80, O82 1.83, O76 1.86", "O85": "Al73 1.70, Al83 1.73"}, "bader_charges_e": {"Al73": 2.58, "O85": -1.69}, "gap_eV": {"r²SCAN+rVV10": 3.52, "HSE06-D3(BJ)": 4.28}, "band_edges_from_the_vacuum_eV": {"r²SCAN+rVV10": {"highest_filled": -5.78, "lowest_empty": -2.27}, "HSE06-D3(BJ)": {"highest_filled": -6.19, "lowest_empty": -1.9}}, "dipole_e_Å": -0.03}, {"state": "the leaving gas", "is": "a molecule of C₆H₅N₃", "lengths_Å": {"H103–N109": 1.01}, "bonded_neighbours_Å": {"H103": "N109 1.01", "N109": "H103 1.01, N108 1.32, N110 1.32", "N110": "N109 1.32, C111 1.35"}, "bader_charges_e": {"H103": 0.46, "N109": -0.28, "N110": -0.62}, "homo_lumo_gap_eV": {"r²SCAN+rVV10": 3.74, "HSE06-D3(BJ)": 4.47}}], "vibrations_at_its_top": {"method": "r²SCAN+rVV10, harmonic, with imaginary wavenumbers written as negative", "moving_atoms": "C6H5N3", "zero_point_energy_less_the_reactants_eV": -0.11, "wavenumbers_per_cm": [3193, 3183, 3179, 3157, 1810, 1648, 1604, 1519, 1473, 1430, 1353, 1336, 1306, 1268, 1209, 1171, 1160, 1141, 1049, 1011, 997, 955, 932, 861, 811, 785, 764, 693, 650, 597, 575, 514, 436, 313, 261, 249, 151, 136, 86, 62, 51, -584]}, "positions_Å": {"the saddle": "O57 2.75 8.54 13.06; Al73 2.82 8.37 14.93; O76 3.53 6.62 14.89; O82 1.01 8.12 15.23; Al83 5.03 10.82 14.27; O85 3.60 10.04 15.00; H103 3.49 10.27 16.18; C104 2.38 6.07 19.65; C105 2.46 7.01 20.70; C106 2.74 8.34 20.47; C107 2.94 8.72 19.14; N108 3.20 9.95 18.61; N109 3.25 9.75 17.33; N110 3.06 8.48 16.94; C111 2.86 7.78 18.08; C112 2.59 6.43 18.33; H113 2.16 5.04 19.88; H114 2.28 6.67 21.72; H115 2.79 9.07 21.27; H116 2.53 5.69 17.54", "the surface after the step": "O57 2.77 8.56 12.92; Al73 2.84 8.39 14.71; O76 3.56 6.69 14.89; O82 1.14 8.11 15.31; Al83 4.95 10.76 14.43; O85 3.67 9.82 15.14"}, "notes_on_the_results": {"doubts": ["By the path's start, O70–Al84 formed, and O69–H102 parted too. The energies include that."]}}], "rates": {"about": "Rates are by transition-state theory, from each named method's energies on r²SCAN+rVV10's structures, with a value for each temperature. The spread is the range of the methods' logarithms. rev-vdW-DF2 and optB88-vdW are close kin, so their agreement shows little. Gases are ideal, with their translation, rigid rotation, symmetry number and spin. Calculated vibrations are r²SCAN+rVV10's harmonic ones, of the whole molecule and of the surface's light atoms that it engages. A small imaginary one counts as real, and any under 50 cm⁻¹ is raised to that. Every site is taken to cover 0.2 nm², to match the calculated one, to ignore its neighbours and to trap each molecule that strikes it while it's empty. Desorption follows from that by detailed balance. “At once” marks a constant over kT/h, about 10¹³ s⁻¹, where this theory fails and no spread is given. A reaction's rate is how fast an unreacted site is converted for good, if that were its only reaction. A layer's group that leaves as a molecule counts as lost only once it's in the gas. Tunnelling, other conformers and a weakly bound molecule's free gliding are left out, so the spread isn't the whole error. These are single steps on an ideal face, and not rates of growth.", "celsius": [150, 250, 350, 450], "reactions": [{"equation": "C₆H₄N₃* + H* → benzotriazole", "vibrations": "calculated", "over_its_transition_state": {"log10_rate_constant_per_second": {"r²SCAN+rVV10": ["at once", "at once", "at once", "at once"], "rev-vdW-DF2": ["at once", "at once", "at once", "at once"], "optB88-vdW": ["at once", "at once", "at once", "at once"], "HSE06-D3(BJ)": ["at once", "at once", "at once", "at once"], "ωB97M-V": [12.3, 12.5, 12.7, 12.8]}}, "log10_reverse_rate_constant_per_second": {"r²SCAN+rVV10": [11.5, 11.8, 12.0, 12.1], "rev-vdW-DF2": [11.6, 11.8, 12.0, 12.2], "optB88-vdW": [11.1, 11.5, 11.7, 11.9], "HSE06-D3(BJ)": [11.6, 11.8, 12.0, 12.2], "ωB97M-V": [10.1, 10.6, 11.0, 11.3], "spread": [1.5, 1.2, 1.0, 0.9]}, "desorption_of_its_by_product": {"log10_prefactor_per_second_at_250_C": 17.7, "arrhenius_activation_energy_eV_at_250_C": {"r²SCAN+rVV10": 1.53, "rev-vdW-DF2": 1.35, "optB88-vdW": 1.64, "HSE06-D3(BJ)": 1.56, "ωB97M-V": 1.67}, "log10_rate_constant_per_second": {"r²SCAN+rVV10": [-0.5, 3.0, 5.3, 7.0], "rev-vdW-DF2": [1.6, 4.7, 6.8, 8.2], "optB88-vdW": [-1.9, 1.8, 4.4, 6.2], "HSE06-D3(BJ)": [-0.9, 2.7, 5.1, 6.8], "ωB97M-V": [-2.2, 1.6, 4.2, 6.0], "spread": [3.8, 3.1, 2.6, 2.2]}}, "log10_rate_per_site_per_second": {"r²SCAN+rVV10": [-0.5, 3.0, 5.3, 7.0], "rev-vdW-DF2": [1.6, 4.7, 6.8, 8.2], "optB88-vdW": [-1.9, 1.8, 4.4, 6.2], "HSE06-D3(BJ)": [-0.9, 2.7, 5.0, 6.7], "ωB97M-V": [-2.2, 1.6, 4.2, 6.0], "spread": [3.8, 3.1, 2.6, 2.2]}}]}, "notes_on_the_results": {"doubts": ["The layer is crowded, in that its weakest molecule gains 0.5 eV less than a lone one in r²SCAN+rVV10. Any one molecule's loss can relieve that, so a fast loss may only thin the layer."]}, "run_times": ["r²SCAN+rVV10 relaxation, with the learned potential PET-MAD choosing the steps, 2 runs (141 to 155 atoms): 55 to 62 s each on 16 vCPUs (AMD EPYC).", "r²SCAN+rVV10 single point, with a search for lower electronic states, 6 runs (141 to 155 atoms): 67 to 224 s each on 16 vCPUs (AMD EPYC, Intel Xeon).", "search for the step's paths with the learned potential PET-MAD and D3(BJ) (155 atoms): 4,081 s on 32 vCPUs (Intel Xeon).", "r²SCAN+rVV10 search for saddles and their ends in the DFT code, with the learned potential PET-MAD choosing the steps (155 atoms): 274 s on 16 vCPUs (AMD EPYC).", "r²SCAN+rVV10 relaxation of a molecule in the DFT code, with the learned potential PET-MAD choosing the steps (14 atoms): 26 s on 8 vCPUs (AMD EPYC).", "r²SCAN+rVV10 single point of a molecule in the DFT code, with a search for lower electronic states (14 atoms): 38 s on 8 vCPUs (AMD EPYC).", "rev-vdW-DF2 single point of a molecule in the DFT code, with a search for lower electronic states (14 atoms): 24 s on 8 vCPUs (AMD EPYC).", "optB88-vdW single point of a molecule in the DFT code, with a search for lower electronic states (14 atoms): 23 s on 8 vCPUs (AMD EPYC).", "HSE06-D3(BJ) single point of a molecule in the DFT code, with a search for lower electronic states (14 atoms): 31 s on 8 vCPUs (AMD EPYC).", "ωB97M-V single point of a molecule in the DFT code, with a search for lower electronic states (14 atoms): 95 s on 8 vCPUs (AMD EPYC).", "rev-vdW-DF2 single point, with a search for lower electronic states (155 atoms): 127 s on 16 vCPUs (Intel Xeon).", "optB88-vdW single point, with a search for lower electronic states (155 atoms): 42 s on 16 vCPUs (AMD EPYC).", "HSE06-D3(BJ) single point, with a search for lower electronic states (155 atoms): 15 s on one H100.", "ωB97M-V single point, with a search for lower electronic states (155 atoms): 31 s on one H100.", "rev-vdW-DF2 single points on 4 structures in the DFT code, with a search for lower electronic states (155 atoms): 187 s on 16 vCPUs (AMD EPYC).", "optB88-vdW single points on 4 structures in the DFT code, with a search for lower electronic states (155 atoms): 201 s on 16 vCPUs (Intel Xeon).", "HSE06-D3(BJ) single points on 4 structures in the DFT code, with a search for lower electronic states (155 atoms): 68 s on one H100.", "ωB97M-V single points on 4 structures in the DFT code, with a search for lower electronic states (155 atoms): 125 s on one H100.", "r²SCAN+rVV10 force constants by finite differences in the DFT code, 7 runs (141 to 155 atoms): 137 to 1,196 s each on 16 vCPUs (AMD EPYC, Intel Xeon).", "r²SCAN+rVV10 force constants by finite differences in the DFT code (14 atoms): 341 s on 8 vCPUs (AMD EPYC)."]}